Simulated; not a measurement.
{"material": "amorphous C₇₂Si₂₈ at 2.176 g/cm³", "nominal_atomic_percent": {"C": 72.0, "Si": 28.0}, "how_its_cells_were_made": "Learned potentials (NEPs) cooled 6 melts of about 100 atoms (starting temperature 3700 to 4000 K) at 8.4 to 140 K/ps, at the stated density. Of several coolings of each, the amorphous one of lowest energy was annealed by the learned potential PET-MAD. The amorphous ones were 4 from NEP89. VASP, in r²SCAN+rVV10 without spin, then relaxed each glass's atoms at 0 K. Springs hindered gas molecules from forming while it was hot. The density is an input. So fast a quench leaves far more dangling bonds than a real film has, and the composition may really crystallise or unmix.", "cell": "Number 4 of 4. One cell's values scatter about the glass's.", "atoms_in_the_cell": {"C": 72, "Si": 28}, "structure": {"method": "A learned potential's quench, last relaxed in r²SCAN+rVV10 by our DFT code.", "cubic_cell_side_angstrom": 10.801, "positions_angstrom": {"C": [[10.29, 1.13, 4.41], [5.41, 2.1, 8.27], [6.22, 3.98, 6.29], [7.34, 4.26, 7.09], [7.88, 6.1, 9.64], [1.1, 10.14, 7.62], [1.76, 1.7, 9.6], [2.44, 0.77, 10.58], [6.24, 4.5, 5.0], [10.7, 2.42, 1.46], [9.33, 2.87, 1.74], [4.26, 6.52, 6.34], [6.56, 7.62, 3.33], [0.8, 7.31, 8.61], [4.93, 0.44, 4.33], [10.19, 8.06, 1.83], [6.96, 9.72, 4.51], [8.52, 3.55, 0.77], [7.9, 10.66, 5.2], [4.65, 2.77, 4.95], [9.1, 10.34, 5.79], [5.5, 1.64, 4.6], [7.13, 3.81, 1.03], [6.98, 5.59, 4.59], [2.31, 7.71, 8.48], [1.09, 5.7, 0.4], [6.3, 4.38, 10.77], [4.19, 3.66, 1.87], [9.26, 5.62, 9.2], [4.28, 8.28, 0.28], [5.59, 5.59, 2.52], [4.81, 3.35, 6.4], [3.45, 0.44, 4.02], [6.99, 5.27, 10.07], [6.58, 1.61, 8.6], [1.21, 6.92, 5.65], [5.28, 4.16, 2.77], [8.85, 8.91, 0.01], [3.28, 2.77, 2.28], [3.26, 0.1, 2.57], [7.31, 2.74, 3.15], [6.84, 1.92, 4.24], [7.9, 1.18, 4.66], [8.68, 2.45, 2.91], [8.1, 7.6, 5.33], [1.64, 6.06, 1.59], [2.11, 6.25, 2.74], [4.09, 10.03, 1.93], [2.94, 10.31, 10.35], [9.07, 1.59, 3.97], [3.78, 9.55, 0.56], [5.21, 9.49, 2.7], [7.26, 8.32, 4.37], [1.69, 4.54, 10.54], [5.06, 7.56, 1.27], [0.6, 0.99, 3.59], [0.94, 0.26, 6.34], [6.56, 3.49, 2.29], [8.17, 5.38, 6.71], [7.85, 6.19, 5.52], [0.68, 1.56, 2.25], [6.47, 6.23, 3.41], [10.71, 8.11, 2.94], [9.17, 6.01, 7.64], [5.72, 8.25, 2.36], [5.01, 6.17, 1.39], [9.8, 8.02, 0.48], [10.24, 0.59, 5.83], [4.38, 2.73, 7.72], [5.75, 10.14, 3.85], [2.98, 4.33, 10.09], [5.07, 4.05, 4.26]], "Si": [[0.75, 1.02, 8.19], [1.74, 10.63, 4.66], [4.93, 9.51, 7.82], [0.55, 3.0, 10.5], [3.99, 7.4, 9.42], [10.67, 6.69, 10.17], [2.78, 3.09, 8.71], [3.09, 2.31, 4.1], [8.66, 9.34, 8.99], [0.87, 3.8, 7.29], [9.54, 8.6, 5.93], [8.09, 10.55, 0.28], [4.46, 4.7, 0.32], [5.43, 7.26, 7.57], [3.93, 4.92, 5.58], [1.67, 5.71, 4.33], [7.93, 2.88, 8.24], [9.86, 2.06, 7.14], [1.6, 3.66, 5.14], [7.72, 7.3, 8.22], [2.7, 9.58, 8.55], [0.21, 6.16, 7.19], [6.62, 10.6, 9.12], [2.38, 1.33, 1.54], [0.62, 8.46, 4.56], [2.71, 7.24, 6.71], [10.64, 8.83, 7.94], [9.26, 3.8, 9.87]]}}, "density": {"method": "It's an input.", "g_per_cm3": 2.18}, "pressure": {"method": "The static pressure at that density, in r²SCAN+rVV10 by our DFT code.", "known_error": "It was within 1.5 GPa of VASP's in 19 films. It depends on the quench, and isn't a prediction of a deposited film's stress.", "gpa": -0.6}, "thermal_conductivity": {"method": "Calculated by the harmonic theory of Allen and Feldman, in r²SCAN+rVV10 without spin, by our plane-wave PAW DFT code. That relaxed the cell's atoms again at its volume, to 0.003 eV/Å, and found its force constants by perturbation theory, at 500 eV and the k-point (¼, ¼, ¼). They were interpolated to 4×4×4 wavevectors. The long-ranged forces of the Born charges are left out in this cell, where the filled and empty levels at that k-point, which may be a defect's, lie within 0.5 eV, and the levels there are smeared by 0.05 eV. A mode's diffusivity sums its couplings to the others by the heat flux, and we gave that sum's delta function a Gaussian's standard deviation of 2 meV, which is four spacings of the lower half of the modes. The modes have Bose–Einstein statistics, and the structure is frozen at every temperature. Anharmonicity, the long free paths of sound waves, any electrons' heat and a film's interfaces are left out.", "known_error": "It failed its check, and can read far too low. For 17 films of silicon nitride, silicon and carbon at room temperature, it gave a median 0.7 of the measured value, and 0.4 to 1.0 for eight in ten. It told them apart no better than one constant does. Hydrogenated silicon came out at a third of the measured value, and a bulk diamond-like carbon at under a tenth. Three carbon films read 0.8 to 1.5 at room temperature, and 0.4 to 0.9 at 100 K.", "at_300_k_w_per_m_k": 0.944, "along_x_y_and_z_at_300_k_w_per_m_k": [0.972, 1.01, 0.853], "by_temperature_w_per_m_k": {"100 K": 0.375, "150 K": 0.586, "200 K": 0.744, "250 K": 0.859, "300 K": 0.944, "400 K": 1.05, "500 K": 1.12, "600 K": 1.16}}, "notes_on_the_results": {"remarks": ["2 of the 6 melts ended with crystallites or stacked layers, and are left out."]}, "run_times": ["r²SCAN+rVV10 relaxation, perturbation theory and Allen–Feldman sums in our DFT code (100 atoms): 508 s on 16 vCPUs (AMD EPYC)."]}